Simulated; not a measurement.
{"formula": "LiTi3Se6", "space_group": "P-3m1", "property": "phonon-limited electrical resistivity", "method": {"name": "An attempt at harmonic phonons and their coupling to each spin's electrons by linear response in PBEsol, without spin–orbit coupling", "program": "dft", "known_error": "It leaves out magnons and disorder of the spins, and in our tests it gave 0.24 to 0.79 times the measured resistivities of seven magnets that are ordered at 300 K, and Fe's current a polarisation of 21%, against 77% measured in a film (arXiv:2412.20531)."}, "notes": ["It's in PBEsol since we don't run r²SCAN's linear response on magnets.", "The remaining notes are on the crystal's structure and ground state.", "Without a U, r²SCAN+rVV10 can turn an insulating sulfide or selenide with moments into a metal, as r²SCAN did GaV₄S₈ in our tests, though most such metals had no gap in HSE06 either."], "caution": "The crystal's structure or ground state is in some doubt; see the notes after the results.", "structure": {"cell": {"a": 3.578, "c": 18.547}, "sites": [["Li", "1a", 0, 0, 0], ["Ti", "1b", 0, 0, 0.5], ["Ti", "2c", 0, 0, 0.1768], ["Se", "2d", "1/3", "2/3", 0.0911], ["Se", "2d", "1/3", "2/3", 0.4187], ["Se", "2d", "1/3", "2/3", 0.7439]], "relaxed_in": "r²SCAN+rVV10", "starting_structure": "a calculated one from the Materials Project"}, "values": {"resistivity_300K_microohm_cm": null}, "ground_state": {"method": "r²SCAN+rVV10", "program": "dft", "energy_above_hull_meV_per_atom": 14, "magnetic_order": "ferromagnetic", "kind_of_order_is_decided_in_this_method": false}, "notes_on_the_results": {"notes": ["No value is given. PBEsol loses its moments, so the response would be of another state than the ground state's. Either state may be the real one.", "The remaining notes are on the crystal's structure and ground state.", "The crystal's relaxation moved far from the starting structure.", "The crystal lies 14 meV per atom above another structure of this formula, one built by analogy with a form of MnTi₃Se₆, in space group R-3.", "The magnetic order is undecided, since the lowest states are too close to rank with confidence. DFT often gives a metal weak moments that the real one lacks, so this one's may not be real."]}, "run_times": {"this_property": ["PBEsol single point (10 atoms, 98 k-points, spin-polarised): 7 s on 4 vCPUs (AMD EPYC).", "PBEsol relaxation (10 atoms, 225 k-points, 7 steps): 36 s on 4 vCPUs (Intel Xeon).", "PBEsol relaxation, 2 runs (10 atoms, 576 k-points): 5 s (3 steps) and 17 s (spin-polarised, 2 steps) on 16 vCPUs.", "Together these used 8.7 vCPU-minutes."]}}